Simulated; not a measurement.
{"formula": "Ba3Sn2O7", "space_group": "Cmmm", "property": "phonon spectrum", "method": {"name": "harmonic phonons by finite displacements in r²SCAN+rVV10", "program": "Our DFT code for the forces and phonopy 4.13 for the interpolation, with our own scripts for the force constants and sums", "known_error": "In our tests of r²SCAN, 11 of 136 crystals with a measured structure had an imaginary mode, and in 7 crystals whose lowest mode was at 20i to 73i cm⁻¹, VASP's lay within 9 cm⁻¹ of it."}, "notes": ["The force constants are from frozen waves at 6 distinct wavevectors, on a superlattice that is at least 8 Å across.", "The LO–TO splitting is from Born charges and ε∞ found by perturbation theory in our DFT code with r²SCAN.", "The optical frequencies at Γ are without the shift of the longitudinal modes.", "The zone's boundary is listed only where a wave doubles the cell.", "The dispersion's lines are in the reciprocal axes of the conventional cell, and run from Γ up to the wave that doubles the primitive cell. A point with * is interpolated, which is least sure for the lowest branches, and can make a real mode imaginary. At ζ = 0 the longitudinal modes have their shift for that direction. On a superlattice under 10 Å across, a low mode with * can be off by half or more, as one was in our test of HfVGe.", "A negative frequency is an imaginary one.", "Wavevectors q are in the reciprocal axes of the conventional cell. After ≡ comes the shortest equivalent one.", "The values leave out spin–orbit coupling.", "The remaining notes are on the crystal's structure and ground state.", "The gap in r²SCAN+rVV10 is typically 20 to 30% too narrow, by our tests."], "caution": "Some of these results are doubtful; see the notes after them.", "values": {"has_imaginary_modes": true, "most_imaginary_frequency_cm-1": -43, "most_imaginary_at": "q = (1, 0, 0) ≡ (0, 1, 0)", "highest_frequency_cm-1": 768, "optical_frequencies_at_gamma_cm-1": [21, 76, 78, 86, 107, 117, 121, 127, 128, 131, 145, 192, 209, 210, 216, 228, 232, 241, 250, 252, 254, 268, 270, 274, 322, 415, 504, 557, 608, 609, 647, 703, 705], "highest_longitudinal_frequency_at_gamma_cm-1": 768, "frequencies_at_zone_boundary_cm-1": {"q = (1, 0, 0) ≡ (0, 1, 0)": [-43, 39, 42, 51, 55, 76, 92, 95, 114, 122, 126, 131, 146, 159, 192, 208, 215, 217, 219, 238, 239, 251, 252, 255, 268, 270, 274, 407, 415, 552, 559, 608, 609, 680, 703, 705], "q = (1/2, 1/2, 1/2)": [47, 65, 79, 86, 86, 87, 92, 105, 111, 113, 115, 130, 131, 158, 166, 171, 215, 221, 227, 282, 299, 310, 325, 325, 325, 348, 350, 367, 394, 457, 482, 528, 533, 557, 762, 767], "q = (1/2, 1/2, 0)": [56, 56, 79, 81, 96, 106, 111, 117, 125, 144, 144, 146, 155, 182, 193, 223, 225, 244, 244, 251, 266, 272, 278, 282, 300, 308, 387, 388, 419, 471, 494, 548, 674, 701, 705, 707], "q = (1, 0, 1/2) ≡ (0, 1, 1/2)": [65, 74, 80, 92, 95, 105, 108, 109, 119, 134, 137, 145, 156, 167, 194, 245, 245, 249, 250, 256, 258, 266, 276, 289, 312, 320, 382, 409, 424, 468, 496, 561, 608, 609, 747, 756], "q = (0, 0, 1/2)": [74, 75, 77, 92, 95, 100, 103, 113, 121, 129, 144, 149, 154, 156, 195, 244, 249, 249, 252, 259, 259, 266, 274, 287, 313, 318, 386, 400, 429, 454, 514, 556, 608, 609, 748, 755]}, "dispersion_cm-1": {"(ζ, 0, 0)": {"ζ = 0": [0, 0, 0, 21, 76, 78, 88, 107, 117, 121, 127, 131, 145, 152, 192, 209, 210, 216, 228, 241, 249, 250, 252, 268, 270, 274, 322, 404, 415, 504, 557, 609, 647, 680, 703, 705], "ζ = 1/2*": [56, 56, 79, 81, 96, 107, 109, 117, 125, 142, 144, 147, 155, 186, 189, 224, 225, 244, 244, 252, 266, 272, 278, 282, 300, 308, 387, 388, 419, 471, 495, 548, 674, 701, 705, 707], "ζ = 1": [-43, 39, 42, 51, 55, 76, 92, 95, 114, 122, 126, 131, 146, 159, 192, 208, 215, 217, 219, 238, 239, 251, 252, 255, 268, 270, 274, 407, 415, 552, 559, 608, 609, 680, 703, 705]}, "(0, ζ, 0)": {"ζ = 0": [0, 0, 0, 21, 76, 78, 86, 107, 117, 121, 128, 131, 141, 159, 192, 209, 210, 216, 228, 232, 241, 251, 252, 254, 268, 270, 274, 407, 415, 554, 557, 608, 609, 680, 703, 705], "ζ = 1/2*": [-36, 25, 26, 43, 68, 76, 92, 100, 116, 122, 127, 131, 144, 159, 192, 208, 211, 217, 224, 235, 240, 251, 252, 254, 268, 270, 274, 407, 415, 553, 558, 608, 609, 680, 703, 705], "ζ = 1": [-43, 39, 42, 51, 55, 76, 92, 95, 114, 122, 126, 131, 146, 159, 192, 208, 215, 217, 219, 238, 239, 251, 252, 255, 268, 270, 274, 407, 415, 552, 559, 608, 609, 680, 703, 705]}, "(0, 0, ζ)": {"ζ = 0": [0, 0, 0, 21, 78, 85, 86, 107, 117, 127, 128, 131, 145, 154, 192, 209, 210, 225, 228, 232, 241, 250, 253, 254, 268, 274, 322, 413, 415, 504, 557, 608, 609, 647, 705, 768], "ζ = 1/12*": [-24, 23, 40, 45, 79, 84, 86, 111, 121, 128, 129, 132, 144, 160, 190, 207, 212, 221, 230, 233, 242, 243, 256, 256, 280, 282, 325, 412, 415, 501, 553, 608, 609, 630, 719, 767], "ζ = 1/4*": [33, 59, 76, 87, 87, 88, 101, 122, 126, 129, 141, 141, 152, 152, 200, 208, 217, 227, 240, 243, 250, 252, 264, 280, 299, 306, 350, 406, 420, 483, 532, 580, 608, 609, 750, 761], "ζ = 1/2": [74, 75, 77, 92, 95, 100, 103, 113, 121, 129, 144, 149, 154, 156, 195, 244, 249, 249, 252, 259, 259, 266, 274, 287, 313, 318, 386, 400, 429, 454, 514, 556, 608, 609, 748, 755]}}, "density_of_states": {"bin_width_cm-1": 40, "percent_of_modes": [1, 7, 16, 12, 8, 9, 9, 7, 4, 4, 3, 2, 3, 3, 3, 2, 1, 1, 3, 2], "percent_imaginary": 0.1}, "mean_frequency_cm-1": null, "zero_point_energy_meV_per_atom": null, "vibrational_entropy_J_per_K_mol_atoms": null, "isochoric_heat_capacity_J_per_K_mol_atoms": null}, "structure": {"cell": {"a": 4.158, "b": 21.885, "c": 4.052}, "sites": [["Ba", "2a", 0, 0, 0], ["Ba", "4i", 0, 0.1825, 0], ["Sn", "4j", 0, 0.4049, 0.5], ["O", "2c", 0.5, 0, 0.5], ["O", "4i", 0, 0.4058, 0], ["O", "4j", 0, 0.0937, 0.5], ["O", "4j", 0, 0.3114, 0.5]], "relaxed_in": "r²SCAN+rVV10", "starting_structure": "a calculated one from the Alexandria database"}, "ground_state": {"method": "r²SCAN+rVV10", "program": "our DFT code", "energy_above_hull_meV_per_atom": 81, "magnetic_order": "none"}, "notes_on_the_results": {"notes": ["There are imaginary modes at 1 of the 6 wavevectors that were calculated. The lowest calculated mode is 43i cm⁻¹ at the zone-boundary point q = (1, 0, 0) ≡ (0, 1, 0). It has 59% of its kinetic energy on Ba, 27% on Sn and 14% on O, and moves the atoms mostly along c. So the crystal would distort at 0 K, unless zero-point motion prevents it. Heat can make such a structure stable, which harmonic phonons can't show.", "The sums over the modes don't count as values, since they need every mode to be real. With every imaginary mode, which is 0.1% of all, taken as a real one of the same size, the sums over the zone give a mean frequency of 278 cm⁻¹, a zero-point energy of 51.7 meV per atom, and at 298 K an entropy of 26.0 and a heat capacity of 20.8 J/(K·mol of atoms). The lowest gap in the spectrum runs from 429 to 454 cm⁻¹.", "The remaining notes are on the crystal's structure and ground state.", "The crystal lies 81 meV per atom above another structure of this formula, one from the Materials Project in space group I4/mmm."]}, "run_times": {"this_property": ["Our DFT code, r²SCAN+rVV10 single point (12 atoms, 160 k-points): 20 s on 4 vCPUs (AMD EPYC).", "Our DFT code, r²SCAN+rVV10 single point, 57 runs: from 8 s (12 atoms, 160 k-points) to 20 s (24 atoms, 80 k-points) on 16 vCPUs, summing to 15 min.", "Our DFT code, r²SCAN DFPT permittivity and Born charges with their ground state (12 atoms, 80 k-points, further k-points of its own for the field's response): 15 s on 16 vCPUs (AMD EPYC).", "phonopy, phonon spectrum and thermal properties from given force constants (12 atoms): 3 s on 4 vCPUs (AMD EPYC).", "phonopy, phonon density of states from given force constants (12 atoms): 2 s on 4 vCPUs (AMD EPYC).", "phonopy, phonon dispersion from given force constants (12 atoms): 2 s on 4 vCPUs (AMD EPYC).", "Together these used 4.0 vCPU-hours."]}}